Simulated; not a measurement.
{"formula": "C13H13FO4S", "space_group": "P-1", "property": "orbital make-up of the electronic states", "method": {"name": "r²SCAN+rVV10, with Löwdin's projections of the states", "program": "our DFT code", "known_error": "In our tests on 61 crystals, our DFT code and VASP agreed within 0.05 eV on a centre and 1 point on a share nine times in ten, but another choice of orbitals often changes a share by 10 to 60% of itself, and typically moves a centre by 0.1 eV, or by 0.3 for an early metal's d and 0.7 for a metal's p."}, "notes": ["Our DFT code projects the states on free atoms' orbitals, made orthogonal by Löwdin's method, and our own script averages over energy, so counts and shares are approximate.", "A shell's centre is the mean energy of the middle 80% of its filled states, over all its element's atoms, and its marks are the means around their 10% and 90% points. Its count includes its share of the bonds, so a formally empty shell has one too.", "Energies are from the valence-band top, and states are counted down to −12 eV. A shell may have gaps between its marks, so its centre is a mean and needn't be a level. Weight in a distant band can pull a mark far out, and the centre too.", "The shares of the highest filled and the lowest empty state are means over any states that are degenerate with them. Those within 0.3 eV can differ, since a flatter band nearby can outweigh that state.", "The rest of the states lies in shells that aren't named, such as most elements' outer s, or in no orbital, as between the atoms.", "The remaining notes are on the crystal's structure and ground state.", "In a crystal of molecules, the gap in r²SCAN+rVV10 was typically 35 to 45% narrower than by G₀W₀ in our tests."], "caution": "Some of these results are doubtful; see the notes after them.", "values": {"filled_shells": {"C 2p": {"electrons_per_atom": 2.7, "centre_eV": -5.23, "lower_mark_eV": -9.4, "upper_mark_eV": -1.3}, "H 1s": {"electrons_per_atom": 0.7, "centre_eV": -5.64, "lower_mark_eV": -10.2, "upper_mark_eV": -3.0}, "O 2p": {"electrons_per_atom": 4.5, "centre_eV": -4.26, "lower_mark_eV": -8.6, "upper_mark_eV": -1.1}, "S 3p": {"electrons_per_atom": 2.8, "centre_eV": -4.87, "lower_mark_eV": -8.7, "upper_mark_eV": -0.6}, "F 2p": {"electrons_per_atom": 5.3, "centre_eV": -5.83, "lower_mark_eV": -9.0, "upper_mark_eV": -3.1}}, "shares_within_0.3_eV_of_the_valence_band_top_percent": {"C 2p": 39, "O 2p": 36, "S 3p": 14, "H 1s": 2, "F 2p": 1, "the rest": 8}, "shares_within_0.3_eV_of_the_conduction_band_bottom_percent": {"C 2p": 86, "O 2p": 5, "H 1s": 2, "S 3p": 1, "the rest": 5}, "shares_of_the_highest_filled_state_percent": {"O 2p": 42, "C 2p": 30, "S 3p": 17, "H 1s": 1, "the rest": 9}, "shares_of_the_lowest_empty_state_percent": {"C 2p": 86, "O 2p": 5, "H 1s": 3, "S 3p": 1, "the rest": 5}}, "structure": {"cell": {"a": 7.678, "b": 8.893, "c": 10.402, "alpha": 73.21, "beta": 78.62, "gamma": 66.27}, "sites": [["C", "2i", -0.003, 0.3764, 0.2874], ["C", "2i", 0.0223, 0.2315, 0.9551], ["C", "2i", 0.0242, 0.2113, 0.5221], ["C", "2i", 0.0545, 0.7315, 0.6009], ["C", "2i", 0.1359, 0.4321, 0.3035], ["C", "2i", 0.1619, 0.2671, 0.5381], ["C", "2i", 0.2126, 0.377, 0.4278], ["C", "2i", 0.2307, 0.5419, 0.2202], ["C", "2i", 0.3528, 0.546, 0.297], ["C", "2i", 0.3984, 0.8237, 0.2233], ["C", "2i", 0.4124, 0.874, 0.7603], ["C", "2i", 0.4668, 0.0746, 0.1764], ["C", "2i", 0.4887, 0.6333, 0.2669], ["H", "2i", 0.0247, 0.8738, 0.3959], ["H", "2i", 0.0467, 0.1608, 0.0589], ["H", "2i", 0.0508, 0.1451, 0.891], ["H", "2i", 0.0678, 0.5866, 0.8061], ["H", "2i", 0.1091, 0.3095, 0.9204], ["H", "2i", 0.2255, 0.2273, 0.6321], ["H", "2i", 0.2602, 0.9359, 0.788], ["H", "2i", 0.3151, 0.1314, 0.2068], ["H", "2i", 0.4377, 0.9048, 0.6506], ["H", "2i", 0.4082, 0.4076, 0.8178], ["H", "2i", 0.4884, 0.1062, 0.0663], ["H", "2i", 0.4306, 0.4024, 0.6467], ["H", "2i", 0.4478, 0.7381, 0.795], ["O", "2i", 0.2373, 0.9038, 0.1909], ["O", "2i", 0.2521, 0.4987, 0.9785], ["O", "2i", 0.3436, 0.4476, 0.4237], ["O", "2i", 0.4741, 0.1086, 0.7789], ["S", "2i", 0.2267, 0.6352, 0.0468], ["F", "2i", 0.1924, 0.7849, 0.6107]], "relaxed_in": "r²SCAN+rVV10", "starting_structure": "a measured one from the Crystallography Open Database"}, "ground_state": {"method": "r²SCAN+rVV10", "program": "our DFT code", "energy_above_hull_meV_per_atom": 243, "magnetic_order": "none"}, "notes_on_the_results": {"notes": ["What a shell has below the lowest energy that is counted, as in the 2s bands of N, O and F, is left out, so its count can be short. That limit may run through a band here, so the marks and centres of H 1s may depend on it.", "The remaining notes are on the crystal's structure and ground state.", "Its volume ends 6% smaller than in the measured structure from which it began. The calculation leaves out thermal and zero-point expansion."]}, "run_times": {"this_property": ["Our DFT code, r²SCAN+rVV10 single point with density of states (64 atoms, 48 k-points, 336-point k-mesh for the density of states): 5.3 min on 16 vCPUs (Intel Xeon)."]}}